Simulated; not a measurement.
{"material": "amorphous SiO₂/largely crystalline HfO₂ with an oxide layer of 50% La and 50% Lu", "family": "dipole layers between amorphous silica and largely crystalline hafnia", "design": {"dopant": "La", "codopant": "Lu", "share": 50}, "added_cations_1e14_per_cm2": {"La": 3.63, "Lu": 3.63}, "method": "Learned potentials made this structure. NEP89 quenched the two films, and PET-MAD relaxed them, and then, with every mass set to 25 u, melted the middle of the stack at 5000 K, held it at 3200 K for 4.5 ps, cooled it to 1400 K in 9 ps and then to 100 K, and relaxed it. r²SCAN at 500 eV (PAW, Γ point, dipole correction) then relaxed it for up to 12 steps, towards 0.12 eV/Å. Atoms tagged 0 stayed where the potentials put them, and those tagged 2 moved as one body. The undoped stacks' and crystalline oxides' values were calculated beforehand in the DFT code, with the same PAW files. A threshold shift is the vacuum step of a blank, which is the same stack with a layer of HfO₂, less this stack's.", "check_against_measurements": "This method missed its check: for six elements, differences between mean shifts were 0.32 V off, where 0.25 was allowed and predicting no change gives 0.44. That supports a large change's direction, and not its size. The other quantities are unchecked. No measured shift was compared for Lu.", "limits": "There is no silicon channel, gate metal or fixed charge, and the layer was put at the interface by hand. The potentials have no explicit long-range electrostatics. PET-MAD's energies favour large dipoles more than r²SCAN's do, so it probably exaggerates differences between layers. The slab's free faces can set its gap. The melt's height is fixed by an assumed volume for each oxide, which the added thickness mostly repeats.", "note": "This is one small glass. Its step scatters from glass to glass by 0.6 to 1.2 V, depending on the layer, so only the mean of many is a prediction. A state's shares are as the DFT code divides it among the atoms, and another division would give other shares.", "zero_of_the_shifts": "The blank only adds HfO₂ to HfO₂, which should shift nothing, yet its vacuum step lies 0.26 ± 0.05 V from that of the stack with no layer, for an unknown cause. So the zero of these shifts is unsure by about that much, and those from the blank were mostly more negative than the measured ones.", "threshold_shift_of_all_cells_V": {"mean": -0.413, "standard_error": 0.068, "cells": 128, "mean_from_the_stack_with_no_layer": -0.148}, "r2SCAN": {"vacuum_step_hafnia_less_silica_eV": -1.489, "slab_gap_eV": 3.615, "highest_filled_state_shares": {"O": 0.9, "Si": 0.01, "Hf": 0.02, "La": 0.01, "Lu": 0.07}, "lowest_empty_state_shares": {"O": 0.42, "Si": 0.0, "Hf": 0.58, "La": 0.0, "Lu": 0.0}, "threshold_shift_V": -0.035, "largest_force_left_eV_per_angstrom": 0.275, "dopants": {"La": {"effective_coordination_number": 5.5, "oxygen_bond_angstrom": 2.43, "share_of_its_oxygens_on_Si": 0.6, "share_of_its_oxygens_on_Hf": 0.4}, "Lu": {"effective_coordination_number": 4.88, "oxygen_bond_angstrom": 2.19, "share_of_its_oxygens_on_Si": 0.35, "share_of_its_oxygens_on_Hf": 0.65}}, "Si_O_Si_bridges": 40, "oxygens_on_one_Si": 16, "O_O_bonds": 0}, "structure_from_the_learned_potentials": {"cell_angstrom": [10.5, 10.5, 29.0], "elements": "O Si Si O O O Si O O O O Si O Si Si O Si Si O O O Si Si O O O O O O O O O Si O O O Si Si O O O Si O O O O Si O Si O Si O O O O Si O O Si Si O O Si Si O O Si O Si O O O Hf O O Hf O O Hf O O O Hf Hf Hf O O Hf O O Hf O O Hf O O O Hf O O O O O O Hf Hf O O O O O O O O O O O Hf Hf O O O O O O Hf Hf O O Hf O O Hf Hf Hf O O O O Hf O Hf Hf Hf La Lu La Lu Lu O Lu O O O O O O O O O La O O La", "tags": "11011110011110101111101110110111100101000000001100000110011111001001000012212211222112212211122211111112211121121222122111212212221122222111122111111111111111111111", "positions_angstrom": [[1.8, 2.69, 9.389], [1.819, 8.132, 9.301], [0.545, 3.571, 8.731], [5.877, 4.904, 12.513], [10.314, 4.269, 9.977], [7.862, 9.034, 9.828], [8.772, 1.631, 16.248], [4.433, 6.752, 5.144], [5.133, 9.379, 5.64], [0.293, 0.709, 12.878], [4.806, 5.476, 9.381], [9.782, 4.073, 11.546], [1.801, 10.138, 14.709], [8.955, 9.348, 6.781], [8.185, 7.678, 10.684], [5.259, 4.156, 5.2], [9.349, 1.001, 12.084], [2.496, 6.162, 14.886], [6.833, 6.817, 11.049], [4.544, 2.045, 9.516], [9.253, 2.584, 11.84], [8.358, 6.497, 8.034], [3.601, 9.958, 10.951], [7.43, 6.331, 14.9], [10.117, 1.002, 15.417], [4.256, 7.725, 7.581], [8.89, 6.689, 9.545], [9.92, 6.723, 17.329], [6.817, 6.023, 7.958], [9.961, 8.517, 14.666], [0.574, 4.471, 12.386], [3.524, 5.129, 14.072], [5.62, 0.787, 9.315], [9.848, 2.943, 7.757], [9.446, 10.3, 7.995], [5.143, 10.261, 10.503], [4.066, 5.213, 5.578], [3.109, 2.292, 10.321], [5.896, 3.523, 7.61], [5.955, 1.586, 5.685], [10.474, 4.151, 5.467], [6.244, 3.152, 6.064], [1.408, 8.662, 7.818], [2.59, 8.597, 5.577], [10.284, 9.016, 5.855], [8.441, 7.936, 7.354], [6.984, 5.212, 11.396], [9.602, 0.379, 10.573], [6.064, 0.06, 6.298], [7.864, 3.404, 5.878], [1.165, 8.214, 6.284], [2.559, 4.74, 5.13], [1.379, 4.453, 7.634], [7.254, 0.997, 9.402], [2.804, 0.877, 11.065], [1.242, 4.994, 6.082], [0.971, 6.608, 6.113], [2.518, 6.604, 9.196], [0.924, 1.006, 14.384], [8.545, 10.448, 9.419], [8.913, 8.027, 12.057], [6.911, 4.286, 10.016], [9.262, 3.897, 6.542], [3.867, 6.323, 8.371], [2.998, 9.146, 9.704], [5.434, 0.229, 7.798], [4.122, 8.143, 5.983], [0.877, 7.823, 10.539], [6.134, 4.733, 8.672], [9.126, 5.378, 7.184], [7.634, 10.082, 6.141], [3.843, 5.244, 7.177], [3.899, 9.469, 14.312], [5.637, 7.705, 22.053], [5.636, 10.428, 21.859], [5.38, 1.194, 16.165], [9.137, 7.704, 22.051], [7.389, 5.218, 23.814], [9.099, 0.184, 19.549], [10.488, 1.91, 20.134], [9.139, 10.428, 21.86], [0.386, 2.778, 23.864], [9.137, 3.926, 23.441], [8.108, 7.79, 18.404], [5.706, 2.373, 19.662], [3.886, 5.219, 23.814], [9.135, 2.454, 22.051], [1.811, 8.744, 19.818], [3.886, 8.027, 23.866], [7.386, 2.777, 23.87], [8.925, 3.556, 20.184], [5.916, 7.912, 18.3], [1.965, 4.083, 18.679], [9.138, 9.175, 23.443], [0.387, 8.027, 23.866], [0.388, 10.469, 23.817], [3.376, 7.504, 15.315], [0.852, 5.835, 18.472], [1.927, 7.776, 18.062], [2.953, 2.019, 17.504], [8.739, 3.219, 16.212], [5.488, 8.325, 13.861], [4.355, 6.761, 20.184], [0.386, 5.219, 23.814], [2.138, 3.925, 23.441], [5.767, 5.679, 19.088], [4.492, 5.852, 17.361], [5.843, 1.346, 18.068], [7.387, 10.468, 23.817], [4.527, 9.827, 16.263], [7.374, 5.912, 17.827], [9.139, 5.178, 21.857], [3.762, 9.178, 19.527], [2.138, 10.428, 21.86], [5.638, 5.179, 21.858], [5.638, 2.454, 22.054], [3.836, 1.641, 20.241], [5.638, 3.925, 23.441], [7.386, 6.59, 22.341], [9.102, 0.972, 17.733], [7.046, 4.031, 19.785], [4.717, 3.884, 18.838], [2.138, 2.453, 22.052], [0.734, 6.837, 20.186], [3.887, 2.778, 23.867], [3.887, 1.338, 22.342], [3.457, 4.049, 17.2], [7.388, 8.027, 23.868], [2.136, 5.179, 21.858], [2.137, 9.175, 23.442], [8.245, 8.821, 16.768], [1.364, 0.024, 19.027], [0.386, 6.589, 22.34], [5.638, 9.175, 23.443], [0.386, 1.339, 22.341], [2.136, 7.705, 22.05], [3.887, 10.469, 23.818], [1.837, 2.306, 14.378], [7.146, 6.914, 20.259], [2.095, 1.936, 19.219], [8.52, 5.012, 11.889], [7.386, 1.339, 22.343], [3.886, 6.59, 22.34], [5.616, 8.631, 20.136], [0.126, 9.128, 16.669], [8.584, 5.318, 16.287], [7.762, 8.976, 14.359], [3.702, 2.84, 13.726], [5.558, 6.226, 14.142], [1.557, 6.69, 13.679], [4.004, 7.996, 17.405], [7.655, 1.649, 20.255], [9.836, 4.567, 18.87], [4.565, 0.871, 14.145], [7.407, 9.528, 19.623], [9.868, 8.88, 19.107], [1.994, 5.378, 16.249], [7.346, 0.992, 15.689], [3.28, 9.176, 12.327], [8.214, 0.277, 12.896], [2.288, 5.535, 11.668], [3.296, 3.37, 11.53], [4.645, 3.095, 15.74], [0.546, 8.663, 12.711]]}, "structure_after_r2SCAN": {"cell_angstrom": [10.5, 10.5, 29.0], "elements": "O Si Si O O O Si O O O O Si O Si Si O Si Si O O O Si Si O O O O O O O O O Si O O O Si Si O O O Si O O O O Si O Si O Si O O O O Si O O Si Si O O Si Si O O Si O Si O O O Hf O O Hf O O Hf O O O Hf Hf Hf O O Hf O O Hf O O Hf O O O Hf O O O O O O Hf Hf O O O O O O O O O O O Hf Hf O O O O O O Hf Hf O O Hf O O Hf Hf Hf O O O O Hf O Hf Hf Hf La Lu La Lu Lu O Lu O O O O O O O O O La O O La", "tags": "11011110011110101111101110110111100101000000001100000110011111001001000012212211222112212211122211111112211121121222122111212212221122222111122111111111111111111111", "positions_angstrom": [[1.772, 2.637, 9.323], [1.87, 8.167, 9.28], [0.545, 3.571, 8.731], [5.905, 4.875, 12.584], [10.399, 4.362, 9.984], [7.889, 9.106, 9.857], [9.102, 2.154, 15.835], [4.433, 6.752, 5.144], [5.133, 9.379, 5.64], [0.589, 1.306, 12.516], [4.817, 5.496, 9.367], [9.697, 4.169, 11.501], [2.068, 10.694, 14.348], [8.955, 9.348, 6.781], [8.194, 7.722, 10.69], [5.259, 4.156, 5.2], [9.552, 1.23, 11.906], [2.569, 6.714, 14.645], [6.804, 6.893, 11.072], [4.588, 2.104, 9.437], [9.03, 2.709, 11.596], [8.358, 6.497, 8.034], [3.696, 10.042, 10.859], [7.823, 6.693, 14.562], [10.481, 1.601, 15.028], [4.256, 7.725, 7.581], [8.871, 6.715, 9.549], [10.401, 7.3, 17.044], [6.817, 6.023, 7.958], [10.271, 8.835, 14.471], [0.404, 4.478, 12.48], [3.644, 5.683, 13.923], [5.677, 0.862, 9.266], [9.848, 2.943, 7.757], [9.446, 10.3, 7.995], [5.24, 10.33, 10.453], [4.066, 5.213, 5.578], [3.135, 2.367, 10.21], [5.896, 3.523, 7.61], [5.955, 1.586, 5.685], [10.474, 4.151, 5.467], [6.244, 3.152, 6.064], [1.408, 8.662, 7.818], [2.59, 8.597, 5.577], [10.284, 9.016, 5.855], [8.441, 7.936, 7.354], [6.934, 5.281, 11.407], [9.728, 0.492, 10.439], [6.064, 0.06, 6.298], [7.864, 3.404, 5.878], [1.165, 8.214, 6.284], [2.559, 4.74, 5.13], [1.379, 4.453, 7.634], [7.309, 1.07, 9.342], [2.905, 0.958, 10.991], [1.242, 4.994, 6.082], [0.971, 6.608, 6.113], [2.524, 6.63, 9.182], [1.284, 1.616, 13.994], [8.579, 10.499, 9.398], [9.014, 8.087, 12.0], [6.879, 4.32, 10.045], [9.262, 3.897, 6.542], [3.867, 6.323, 8.371], [3.034, 9.208, 9.658], [5.434, 0.229, 7.798], [4.122, 8.143, 5.983], [0.925, 7.865, 10.518], [6.134, 4.733, 8.672], [9.126, 5.378, 7.184], [7.634, 10.082, 6.141], [3.843, 5.244, 7.177], [4.105, 9.899, 14.111], [6.081, 8.221, 21.572], [6.08, 10.944, 21.379], [5.686, 1.707, 15.831], [9.58, 8.22, 21.571], [7.832, 5.734, 23.333], [9.477, 0.716, 19.1], [10.971, 2.341, 19.682], [9.583, 10.944, 21.379], [0.83, 3.294, 23.383], [9.58, 4.442, 22.96], [8.701, 8.25, 18.063], [6.134, 2.965, 19.201], [4.329, 5.735, 23.334], [9.578, 2.97, 21.571], [2.197, 9.295, 19.393], [4.33, 8.543, 23.386], [7.83, 3.293, 23.389], [9.369, 4.057, 19.7], [6.388, 8.377, 17.818], [2.467, 4.52, 18.262], [9.582, 9.691, 22.962], [0.831, 8.543, 23.385], [0.831, 10.985, 23.336], [3.096, 8.204, 15.118], [1.332, 6.31, 18.092], [2.392, 8.221, 17.748], [3.551, 2.53, 17.001], [9.062, 3.746, 15.796], [5.573, 8.481, 14.128], [4.858, 7.223, 19.627], [0.829, 5.735, 23.334], [2.581, 4.441, 22.96], [6.307, 6.211, 18.521], [5.033, 6.358, 16.548], [6.292, 1.838, 17.701], [7.83, 10.984, 23.336], [4.755, 10.377, 16.029], [7.946, 6.433, 17.349], [9.582, 5.694, 21.376], [4.205, 9.657, 19.154], [2.581, 10.944, 21.379], [6.081, 5.695, 21.377], [6.081, 2.97, 21.573], [4.289, 2.211, 19.768], [6.081, 4.441, 22.96], [7.83, 7.106, 21.86], [9.48, 1.544, 17.323], [7.515, 4.584, 19.301], [5.204, 4.47, 18.259], [2.581, 2.969, 21.571], [1.107, 7.338, 19.784], [4.33, 3.294, 23.386], [4.33, 1.854, 21.862], [3.862, 4.556, 16.697], [7.831, 8.543, 23.387], [2.58, 5.695, 21.377], [2.581, 9.691, 22.961], [8.721, 9.392, 16.529], [1.986, 0.528, 18.393], [0.83, 7.105, 21.859], [6.081, 9.691, 22.962], [0.829, 1.855, 21.86], [2.58, 8.221, 21.569], [4.33, 10.985, 23.337], [2.313, 2.83, 14.012], [7.618, 7.384, 19.788], [2.581, 2.416, 18.706], [8.487, 5.153, 11.847], [7.83, 1.855, 21.862], [4.33, 7.106, 21.859], [6.062, 9.116, 19.642], [0.66, 9.679, 16.278], [9.214, 5.825, 15.811], [7.971, 9.137, 14.264], [4.258, 3.326, 13.308], [5.804, 6.344, 14.364], [1.49, 6.957, 13.475], [4.406, 8.48, 17.003], [8.075, 2.197, 19.798], [10.321, 5.014, 18.387], [4.89, 1.277, 13.821], [7.892, 9.982, 19.237], [10.468, 9.49, 18.78], [2.212, 5.884, 16.044], [7.658, 1.52, 15.331], [3.464, 9.277, 12.247], [8.683, 0.308, 12.823], [2.023, 5.647, 11.618], [3.324, 3.568, 11.277], [5.171, 3.677, 15.296], [0.609, 9.116, 12.484]]}, "run_times": ["melt and quench of 2 cells with the learned potential PET-MAD, 64 runs (164 atoms): 2,017 to 5,329 s each on 4 vCPUs (AMD EPYC, Intel Xeon).", "r²SCAN relaxation, 128 runs (164 atoms): 129 to 757 s each on 16 vCPUs (AMD EPYC, Intel Xeon).", "HSE06 single point, 4 runs (164 atoms): 446 to 732 s each on 16 vCPUs (AMD EPYC, Intel Xeon)."]}